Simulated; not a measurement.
{"formula": "Sr2PdAg3In4", "space_group": "P-4m2", "property": "Bader charges", "method": {"name": "r²SCAN, with Bader's analysis of the density", "program": "our DFT code", "known_error": "In our tests on over 100 crystals, our DFT code's and VASP's mean charges of an element differed by 0.01 e in the median, and by about 0.3 e at most, in perchlorates, where our DFT code's match a calculation with all the electrons."}, "notes": ["Sites are numbered by element in the order of the structure's list, and are given only where an element's atoms differ by 0.05 e or more.", "A Bader charge is not an oxidation state: in a salt it's usually smaller, and in an alloy it also counts how the atoms share the space.", "Our own script averages the atoms' charges, and gives any maximum of the density on a bond between two like atoms of a non-metal or metalloid to those atoms.", "Electrons between the atoms, as in an electride, count as an atom's unless the density has a maximum there."], "structure": {"cell": {"a": 4.684, "c": 11.409}, "sites": [["Sr", "2g", 0, 0.5, 0.2419], ["Pd", "1a", 0, 0, 0], ["Ag", "1b", 0.5, 0.5, 0], ["Ag", "2g", 0, 0.5, 0.6415], ["In", "1c", 0.5, 0.5, 0.5], ["In", "1d", 0, 0, 0.5], ["In", "2g", 0, 0.5, 0.882]], "relaxed_in": "r²SCAN", "starting_structure": "a calculated one from the Alexandria database"}, "values": {"mean_charges_e": {"Sr": 1.43, "Pd": -0.84, "Ag": -0.71, "In": 0.02}, "charges_of_unlike_sites_e": {"Ag1": -0.56, "Ag2": -0.78, "In1": -0.02, "In2": -0.02, "In3": 0.07}, "mean_basin_volumes_Å3": {"Sr": 21.1, "Pd": 25.5, "Ag": 26.5, "In": 25.8}}, "ground_state": {"method": "r²SCAN", "program": "our DFT code", "energy_above_hull_meV_per_atom": 53, "magnetic_order": "none"}, "run_times": {"this_property": ["Our DFT code, r²SCAN single point with Bader charges (10 atoms, 384 k-points): 42 s on 4 vCPUs (AMD EPYC)."]}}